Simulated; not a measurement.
{"formula": "Hf2Mo3Cr", "space_group": "R-3m", "property": "relaxed structure and formation energy", "method": {"name": "r²SCAN", "program": "dft", "known_error": "On magnetic metals in our tests, it missed measured formation enthalpies by 0.08 eV per atom and volumes by 2% on average. Its competing phases and elements may have used any of our builds. Put on one zero, their energies agreed within 0.13 meV per atom in nine of ten, but about one magnetic run in fifty ended in another state."}, "notes": ["A learned potential took the relaxation's first steps, and DFT finished it. No distortion of lower symmetry was looked for, except any that an order of spins or orbitals brings, so the crystal may be unstable against one.", "The values with spin–orbit coupling rest on a further run, with no atom moved and the spins started along c. All the others leave it out.", "The hull is built from a list of measured and predicted phases of these elements, in the same method. Most of those were relaxed by a learned potential and then loosely by DFT, which in a few left the potential's cell as it was.", "In our tests the cohesive energies of 22 transition metals missed by 0.4 eV per atom on average, and a compound carries its elements' errors in proportion.", "The states at the Fermi level are averaged over about 0.1 eV.", "Our list of phases has no other structure of this formula, so none was compared.", "r²SCAN puts the magnetic metals Cr, Fe and Co too low in energy beside many of their compounds, so one that has been made can seem unstable, most of all where that element is among its competing phases. In our tests, the formation energies of CoSb, Co₂P, Zr₂Co, HfCo₂, FeGe, FeSi and Cr₃Si lay about 0.1 to 0.2 eV per atom above measured ones, but those of Pt's alloys with Cr or Fe (CrPt₃, FePt, FePt₃ and Fe₃Pt) lay about as far below.", "r²SCAN can give a metal moments that are too large, or that the real one lacks, and can choose the wrong order."], "values": {"formation_energy_eV_per_atom": -0.093, "energy_above_hull_meV_per_atom": 31, "cohesive_energy_eV_per_atom": 5.61, "band_gap_eV": 0.0, "states_at_fermi_level_per_eV_per_atom": 0.58, "unenhanced_sommerfeld_coefficient_mJ_per_K2_per_mol_of_atoms": 1.36, "density_g_per_cm3": 11.16, "volume_Å3_per_atom": 17.28, "magnetic_order": "antiferromagnetic", "kind_of_order_is_decided_in_this_method": true, "net_moment_μB_per_formula_unit": 0.0, "formation_energy_with_spin_orbit_eV_per_atom": -0.096, "band_gap_with_spin_orbit_eV": 0.0, "states_at_fermi_level_with_spin_orbit_per_eV_per_atom": 0.57, "dimensions_of_bonding": 3, "is_polar": false, "nearest_neighbours_Å": {"Mo–Mo": 2.62, "Mo–Cr": 2.65, "Hf–Cr": 3.07}, "neighbours": {"Hf": "3 Cr at 3.07 Å, 9 Mo (6 at 3.09 and 3 at 3.12 Å) and 4 Hf (3 at 3.21 and 1 at 3.27 Å)", "Mo": "4 Mo at 2.62 Å, 2 Cr at 2.65 Å and 6 Hf (4 at 3.09 and 2 at 3.12 Å) [icosahedron]", "Cr": "6 Mo at 2.65 Å and 6 Hf at 3.07 Å [icosahedron]"}, "lowest_mixture_of_other_formulas": [{"formula": "HfMo2", "space_group": "Fd-3m", "share_of_atoms": 0.75, "formation_energy_eV_per_atom": -0.166, "structure_is_from": "the Materials Project"}, {"formula": "Cr", "share_of_atoms": 0.167}, {"formula": "Hf", "share_of_atoms": 0.083}], "energy_above_that_mixture_meV_per_atom": 31}, "structure": {"cell": {"a": 5.24, "c": 13.083}, "sites": [["Hf", "6c", 0, 0, 0.3749], ["Mo", "9d", 0.5, 0, 0.5], ["Cr", "3a", 0, 0, 0]], "relaxed_in": "r²SCAN", "before_relaxation": {"source": "a calculated one from the Alexandria database", "space_group": "R-3m", "cell": {"a": 5.32, "c": 12.729}, "sites": [["Hf", "6c", 0, 0, 0.3744], ["Mo", "9d", 0.5, 0, 0.5], ["Cr", "3a", 0, 0, 0]]}}, "notes_on_the_results": {"notes": ["The formation energy is relative to hcp Hf, bcc Mo and antiferromagnetic bcc Cr."]}, "run_times": {"relaxation_and_ground_state": ["The learned potential PET-OMat, first guess at the structure, which DFT may not use (6 atoms): 9 s on 4 vCPUs (AMD EPYC).", "r²SCAN single point, 13 runs: from 7 s (6 atoms, 7×7×7 k-mesh, light settings) to 24 s (12 atoms, 200 k-points, spin-polarised, light settings) on 4 vCPUs (AMD EPYC), summing to 3.1 min.", "r²SCAN single point, 5 runs (12 atoms, spin-polarised): from 10 s (216 k-points, light settings) to 21 s (500 k-points) on 16 vCPUs (AMD EPYC), summing to 80 s.", "r²SCAN relaxation (6 atoms, 7×7×7 k-mesh, 5 steps): 13 s on 4 vCPUs (AMD EPYC).", "r²SCAN relaxation, 6 runs: from 11 s (6 atoms, 1,024 k-points, 5 steps) to 20 s (12 atoms, 196 k-points, spin-polarised, 7 steps) on 16 vCPUs (AMD EPYC), summing to 87 s.", "r²SCAN single point with band energies (12 atoms, 500 k-points, bands at 150 k-points, spin-polarised): 35 s on 16 vCPUs (AMD EPYC).", "r²SCAN single point with density of states (12 atoms, 108 k-points, 864-point k-mesh for the density of states, spin-polarised): 17 s on 16 vCPUs (AMD EPYC).", "r²SCAN+SOC single point with density of states (12 atoms, 108 k-points, 864-point k-mesh for the density of states): 51 s on 16 vCPUs (AMD EPYC).", "Together these used 86 vCPU-minutes."]}}